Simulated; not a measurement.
{"film": "hydrogenated amorphous silicon carbonitride (SiCN:H) with 39% H", "guest": "Sc", "charge": "+1", "method": "Plane-wave PAW DFT in our DFT code, at Γ, in fixed periodic cells with one added atom of the guest. Many starts were proposed by a learned potential, and r²SCAN found every structure here, with a cutoff of 330 eV, coarse grids and a held total spin. Energies are single points at those structures, with a free spin and the program's search for lower electronic states, in r²SCAN, r²SCAN+rVV10 and PBEsol at 570 eV, and in HSE06 and DD-PBE0 at 510 eV. (The cutoffs are smooth, and the program's warnings quote their upper ends, 10% higher.) Another method may prefer another site, spin or path than r²SCAN's. DD-PBE0 is PBE0 with 1/ε∞ of exact exchange, here 0.3. A full shell with a wide gap was tested for a magnetic state only in r²SCAN. There is no spin–orbit coupling, and no thermal or zero-point term. A cell's highest filled and lowest empty Kohn–Sham levels are given where they lie at the guest, shifted for its images, which can put them outside the gap.", "cells": "The film is modelled by 5 periodic cells, with no surface, which were chosen from 12 for a low energy and a wide gap. Each was built from chosen groups, with no dangling bond, by Wooten, Winer and Weaire's bond switching on our own rough springs, at a chosen 1.9 g/cm³, so its chemistry is assumed, and a deposited film has more defects. The learned potential PET-MAD-S 1.6 then relaxed each, with or without a brief anneal, and kept whichever of 50 or more local disturbances lowered it, and r²SCAN+rVV10 relaxed it to zero stress. This record uses 4 of them.", "check_against_measurements": "This film and charge haven't been checked. In the method's main check, which it missed, singly charged ions' barriers in SiO₂ and As₂Se₃ were about a quarter too low. Six looser comparisons were from 56% too low to 31% too high, and four disputed or doubtful measurements were missed by factors of 2 to 9.", "known_errors": "Cells' barriers scatter by a median 21% of their mean. A missed chain leaves a barrier too high, and a missed site too low. Searched twice as hard from another seed, 11 barriers under 2.8 eV moved by a mean of 7% (37% at worst). Higher ones are usually too high: 11 moved by a mean of 12% (39% at worst), mostly downwards. The RPA, at r²SCAN's structures, differed from 113 full shells' barriers by a mean of 4%, and VASP's r²SCAN from 14 barriers by 1%. In cells four times as large, 9 barriers at charge +1 moved by a mean of 1.4%, and 3 other saddles weren't found again. Real films have rarer and deeper traps, and other defects, than a few small cells do.", "film_alone": {"atoms_in_a_cell": {"Si": 36, "N": 22, "C": 28, "H": 54}, "density_g_per_cm3": 1.89, "r²SCAN_permittivity_at_Γ_as_a_median_of_three_cells": {"static": 4.92, "optical": 3.31}, "gap_at_Γ_eV": {"r²SCAN": 4.04, "r²SCAN+rVV10": 3.95, "PBEsol": 3.52, "HSE06": 4.76, "DD-PBE0": 5.89}}, "definitions": "A cell's barrier is the highest top on the lowest chain of hops found that takes the guest from its lowest site to a site at least 10 Å away, and counts from the lowest site. The search, in r²SCAN, pulled the guest from the low sites in many directions, ran elastic bands between some of them, converged the saddles that mattered, and relaxed to both sides of each. The other methods were run only at the first site and r²SCAN's one or two highest tops, so they can miss their own highest. It's that atom's own barrier, with no field and no other defect. The charge is the whole cell's, and the barrier has no correction for its images. The film's strain energy is that of its atoms as they stand, with the guest taken away, over the untouched film. Its lasting change compares the last site with the first, each emptied and relaxed. Two of the film's atoms count as bonded up to 0.33 Å over their covalent radii's sum, unless both are Si, Ge, B or P and they share two or more N, O or C neighbours. A bond is listed as broken or made only if their distance also changes by over 0.5 Å, and a metal's contacts with metals, Si or Ge aren't listed.", "this_charge's_mean_energy_over_the_stablest_at_mid-gap_eV": {"r²SCAN": 0.0, "HSE06": 0.0}, "mean_barrier_eV": {"r²SCAN": 4.05, "r²SCAN+rVV10": 4.03, "PBEsol": 3.75, "HSE06": 4.0, "DD-PBE0": 4.05}, "methods_spread_percent_of_r²SCAN's": 7, "methods_agree_on_the_cells'_order": true, "rates": {"about": "log₁₀ of the rate a second of such a move, from each method's mean barrier, with an assumed prefactor of 10¹³ a second, no field, and the film and the charge unchanged. An error of 0.2 eV is 1.5 powers of ten at 400 °C.", "100 °C": {"r²SCAN": -41.7, "r²SCAN+rVV10": -41.4, "PBEsol": -37.6, "HSE06": -41.0, "DD-PBE0": -41.7, "r²SCAN's_slowest_and_fastest_cells": [-49.8, -31.1]}, "400 °C": {"r²SCAN": -17.3, "r²SCAN+rVV10": -17.2, "PBEsol": -15.1, "HSE06": -16.9, "DD-PBE0": -17.3, "r²SCAN's_slowest_and_fastest_cells": [-21.8, -11.4]}}, "by_cell": {"cell 1": {"search": "11 paths that a learned potential proposed, 398 pulls (77 of them drawing together atoms of the film that had lost a bond) and 11 bands met 237 sites and 77 converged saddles, in 25,989 force calls, of which the last 7,632 gained little or nothing.", "barrier_eV": {"r²SCAN": 3.26, "r²SCAN+rVV10": 3.26, "PBEsol": 3.12, "HSE06": 3.21, "DD-PBE0": 3.22}, "r²SCAN": {"lowest_site": {"film's_bonds_changed": {"broken": {"Si–C": 1, "Si–H": 1, "N–H": 1}, "made": {"Si–H": 2}}, "neighbours_Å": "H 1.99, N 2.13, C 2.19, H 2.22, N 2.49, N 2.51, N 2.52", "guest's_Bader_charge_e": 1.9, "cell's_moment_μB": 0, "lowest_empty_level": {"over_the_film's_valence_edge_eV": 2.46, "share_on_the_guest": 0.63}, "film's_strain_energy_eV": 5.68, "atoms_within_3.6_Å_of_the_guest_xyz": "H -1.22 0.76 -1.38; N 2.00 0.63 0.37; C -0.12 -1.43 -1.66; H -1.12 1.65 0.98; N -2.36 -0.76 0.19; N 0.97 -1.53 1.73; N 1.04 1.25 -1.92; H 0.98 -2.22 0.98; H 0.79 -2.04 -1.60; H -0.90 0.05 2.61; H -2.20 -1.76 0.07; Si -2.54 0.04 -1.34; Si 0.43 -0.09 -2.85; Si 2.40 -0.44 1.61; Si 2.38 1.70 -0.91; H 0.55 2.06 -2.28; C -1.79 -0.45 2.98"}, "highest_top": {"distance_from_the_lowest_site_Å": 10.6, "film's_bonds_changed_since_then": {"broken": {"Si–H": 2, "C–H": 1}, "made": {"Si–C": 1, "Si–H": 1, "N–H": 1}}, "neighbours_Å": "H 1.83, H 2.06, C 2.22, H 2.27, H 2.49, N 2.54, N 2.65, N 2.99", "guest's_Bader_charge_e": 1.84, "cell's_moment_μB": 0, "lowest_empty_level": {"over_the_film's_valence_edge_eV": 1.99, "share_on_the_guest": 0.64}, "film's_strain_energy_eV": 5.99, "atoms_within_3.6_Å_of_the_guest_xyz": "H 1.23 0.73 -1.15; H 0.93 -1.60 -0.91; C -1.77 0.24 -1.32; H 1.04 1.88 0.76; C 0.91 1.43 1.76; H 1.58 0.57 1.84; N -1.93 -1.51 0.70; N -1.99 1.30 1.16; Si -2.71 0.01 0.20; H -1.77 -0.60 -2.00; H -1.83 1.18 -1.86; Si -0.86 1.25 2.50; N 0.49 -2.46 1.62; H 0.70 0.03 -2.96; Si 0.42 -2.17 -2.21; Si -1.09 -1.88 2.26; N 0.41 -0.87 -3.33; C -1.12 -0.37 3.29; H 1.36 2.18 2.42"}, "hops": [{"top_eV": 2.61, "neighbours_at_the_top_Å": "H 1.82, N 1.98, H 2.21, H 2.31, C 2.36, H 2.38, H 2.57", "next_site_eV": 0.78, "neighbours_there_Å": "H 1.83, N 2.09, N 2.17, H 2.20, H 2.40, N 2.48, H 2.58", "guest_moves_Å": 4.8, "film's_largest_move_Å": 4.5, "lesser_sites_passed": 3}, {"top_eV": 1.24, "neighbours_at_the_top_Å": "H 1.80, N 2.12, N 2.20, N 2.31, H 2.44, H 2.49, N 2.67, N 2.74", "next_site_eV": 0.78, "neighbours_there_Å": "H 1.83, N 2.09, N 2.17, H 2.20, H 2.40, N 2.48, H 2.58", "guest_moves_Å": 0.0, "film's_largest_move_Å": 1.8, "lesser_sites_passed": 3}, {"top_eV": 1.81, "neighbours_at_the_top_Å": "H 1.83, H 2.09, N 2.14, N 2.46, H 2.57, N 2.99", "next_site_eV": 1.14, "neighbours_there_Å": "H 1.84, N 2.14, N 2.17, N 2.37, H 2.38, H 2.52, N 2.67, N 2.77", "guest_moves_Å": 0.5, "film's_largest_move_Å": 2.2, "lesser_sites_passed": 2}, {"top_eV": 2.44, "neighbours_at_the_top_Å": "H 1.79, N 1.93, H 2.17, H 2.25", "next_site_eV": 1.14, "neighbours_there_Å": "H 1.82, N 1.96, H 2.24, H 2.29, N 2.35, N 2.38", "guest_moves_Å": 3.8, "film's_largest_move_Å": 4.5, "lesser_sites_passed": 1}, {"top_eV": 2.13, "neighbours_at_the_top_Å": "H 1.78, H 1.95, N 2.06, N 2.28, N 2.90", "next_site_eV": 1.47, "neighbours_there_Å": "H 1.80, N 2.17, C 2.19, N 2.32", "guest_moves_Å": 0.8, "film's_largest_move_Å": 2.5, "lesser_sites_passed": 1}, {"top_eV": 3.26, "neighbours_at_the_top_Å": "H 1.83, H 2.06, C 2.22, H 2.27, H 2.49, N 2.54, N 2.65, N 2.99", "next_site_eV": 2.84, "neighbours_there_Å": "H 1.83, H 2.00, C 2.23, N 2.27, H 2.30, H 2.30, N 2.78", "guest_moves_Å": 4.4, "film's_largest_move_Å": 7.6, "lesser_sites_passed": 1}], "film's_bonds_changed_at_the_end": {"broken": {"Si–H": 2, "C–H": 1}, "made": {"Si–C": 1, "Si–H": 1, "N–H": 1}}, "lasting_change_in_the_film_eV": -2.71}}, "cell 2": {"search": "13 paths that a learned potential proposed, 205 pulls (36 of them drawing together atoms of the film that had lost a bond) and 3 bands met 158 sites and 50 converged saddles, in 14,721 force calls, of which the last 7,701 gained little or nothing.", "barrier_eV": {"r²SCAN": 4.65, "r²SCAN+rVV10": 4.62, "PBEsol": 4.58, "HSE06": 4.62, "DD-PBE0": 4.67}, "r²SCAN": {"lowest_site": {"film's_bonds_changed": {"broken": {"Si–N": 1, "N–H": 1}, "made": {"Si–H": 1}}, "neighbours_Å": "N 1.98, N 2.12, N 2.14, N 2.28, H 2.31, H 2.48, C 2.68", "guest's_Bader_charge_e": 1.93, "cell's_moment_μB": 0, "lowest_empty_level": {"over_the_film's_valence_edge_eV": 2.52, "share_on_the_guest": 0.55}, "film's_strain_energy_eV": 5.92, "atoms_within_3.6_Å_of_the_guest_xyz": "N 0.32 1.95 0.12; N 2.09 -0.37 -0.01; N 0.40 0.04 -2.10; N -2.20 0.36 -0.45; H 0.48 -2.18 0.57; C -0.41 -2.09 1.20; H -1.33 -2.00 0.62; C -0.96 0.82 2.36; Si 0.53 1.96 1.79; Si 2.08 -0.48 -1.68; H -0.06 -0.62 -2.72; H -2.79 -0.47 -0.31; Si -0.39 -0.96 2.75; Si -2.43 1.29 1.14; H -1.54 -2.07 -1.67; Si 0.11 1.69 -2.69; N 2.12 1.31 2.17; Si 3.17 0.36 1.10; N -1.40 2.30 -2.13; Si 1.16 3.22 -0.62; H -0.50 -3.08 1.66; H 2.16 -1.87 -2.18"}, "highest_top": {"distance_from_the_lowest_site_Å": 7.4, "film's_bonds_changed_since_then": {"broken": {"Si–H": 1}, "made": {"Si–N": 1, "N–H": 1}}, "neighbours_Å": "H 2.00, H 2.01, H 2.53, H 2.57", "guest's_Bader_charge_e": 1.07, "cell's_moment_μB": 2.0, "guest's_Hirshfeld_moment_μB": 1.46, "highest_filled_level": {"over_the_film's_valence_edge_eV": 1.19, "share_on_the_guest": 0.73}, "lowest_empty_level": {"over_the_film's_valence_edge_eV": 2.06, "share_on_the_guest": 0.46}, "film's_strain_energy_eV": 0.62, "atoms_within_3.6_Å_of_the_guest_xyz": "H 0.28 1.85 0.70; H -0.99 0.46 -1.68; H -2.28 0.42 1.01; C -1.07 1.61 -1.66; H -1.11 -2.28 -0.40; Si -1.06 2.37 0.01; C -2.36 1.53 1.00; N 1.72 2.11 -1.67; H 1.55 -2.81 0.41; H 3.23 0.76 0.29; H -0.26 -1.78 -2.80; H 1.67 2.84 -0.96; H -2.02 1.74 -2.18; H 2.03 -0.10 -2.79; H -0.04 1.33 3.21; Si 0.30 2.27 -2.72"}, "hops": [{"top_eV": 2.86, "neighbours_at_the_top_Å": "N 1.97, N 2.12, N 2.16, N 2.27, H 2.31, H 2.49, C 2.71", "next_site_eV": 1.28, "neighbours_there_Å": "N 1.96, N 2.07, N 2.24, N 2.25, H 2.31, C 2.75", "guest_moves_Å": 0.1, "film's_largest_move_Å": 2.6}, {"top_eV": 3.47, "top_is": "the highest point of a pull or a band, as no saddle converged", "neighbours_at_the_top_Å": "N 2.13, H 2.16, N 2.19, N 2.24, H 2.39, Si 2.42, H 2.56, N 2.60, C 2.87", "next_site_eV": 3.08, "neighbours_there_Å": "N 1.93, N 2.16, H 2.17, H 2.28, H 2.33, H 2.37, Si 2.48, N 2.66", "guest_moves_Å": 1.3, "film's_largest_move_Å": 1.1}, {"top_eV": 3.66, "neighbours_at_the_top_Å": "N 2.04, H 2.17, N 2.21, C 2.26, H 2.27, H 2.31, H 2.50, Si 2.77", "next_site_eV": 2.02, "neighbours_there_Å": "N 2.12, C 2.19, N 2.33, H 2.33, H 2.45, Si 2.74", "guest_moves_Å": 1.0, "film's_largest_move_Å": 2.6}, {"top_eV": 4.65, "neighbours_at_the_top_Å": "H 2.00, H 2.01, H 2.53, H 2.57", "next_site_eV": 3.47, "neighbours_there_Å": "H 2.10, H 2.20, N 2.21, H 2.43, N 2.45", "guest_moves_Å": 6.1, "film's_largest_move_Å": 2.8, "lesser_sites_passed": 4}, {"top_eV": 4.38, "neighbours_at_the_top_Å": "H 1.83, H 2.16, N 2.18, H 2.24, H 2.43", "next_site_eV": 2.14, "neighbours_there_Å": "H 1.82, N 1.94, H 2.25, H 2.27, H 2.32, N 2.33, H 2.45", "guest_moves_Å": 2.1, "film's_largest_move_Å": 3.0, "lesser_sites_passed": 2}, {"top_eV": 2.84, "neighbours_at_the_top_Å": "H 1.81, N 1.92, H 2.22, N 2.31, H 2.40, N 2.54", "next_site_eV": 1.7, "neighbours_there_Å": "H 1.85, N 1.95, H 2.19, N 2.20, H 2.25, H 2.59", "guest_moves_Å": 2.5, "film's_largest_move_Å": 5.8}], "film's_bonds_changed_at_the_end": {"broken": {"Si–H": 1, "N–H": 1}, "made": {"Si–N": 1, "N–H": 1}}, "lasting_change_in_the_film_eV": -2.42}}, "cell 3": {"search": "10 paths that a learned potential proposed, 313 pulls (85 of them drawing together atoms of the film that had lost a bond) and 13 bands met 192 sites and 60 converged saddles, in 18,645 force calls, of which the last 7,735 gained little or nothing.", "barrier_eV": {"r²SCAN": 4.41, "r²SCAN+rVV10": 4.39, "PBEsol": 3.75, "HSE06": 4.24, "DD-PBE0": 4.29}, "r²SCAN": {"lowest_site": {"film's_bonds_changed": {"broken": {"Si–N": 2, "N–H": 1}, "made": {"Si–N": 1, "Si–H": 1}}, "neighbours_Å": "H 2.03, N 2.05, N 2.10, N 2.13, N 2.32, H 2.43", "guest's_Bader_charge_e": 1.94, "cell's_moment_μB": 0, "lowest_empty_level": {"over_the_film's_valence_edge_eV": 2.73, "share_on_the_guest": 0.57}, "film's_strain_energy_eV": 7.04, "atoms_within_3.6_Å_of_the_guest_xyz": "H 1.91 0.47 0.49; N 1.03 0.13 -1.77; N -1.39 -1.57 -0.12; N 0.15 0.56 2.05; N -1.55 0.50 -1.65; H 1.05 -2.19 0.01; Si 1.70 1.13 1.85; Si -0.32 -2.81 -0.17; H 1.99 0.10 -2.06; Si -0.24 0.39 -2.86; Si -2.56 -0.84 -1.12; H -2.05 1.38 -1.75; N -2.52 -0.27 2.09; Si -1.27 0.74 2.95; H 3.43 0.67 -0.71"}, "highest_top": {"distance_from_the_lowest_site_Å": 7.1, "film's_bonds_changed_since_then": {"broken": {"Si–H": 2, "Si–N": 1}, "made": {"Si–N": 3, "N–H": 1}}, "neighbours_Å": "H 1.82, H 1.89, H 1.97, H 2.22, H 2.40, Si 2.41, C 2.56, N 2.88", "guest's_Bader_charge_e": 1.68, "cell's_moment_μB": 0, "highest_filled_level": {"over_the_film's_valence_edge_eV": 0.08, "share_on_the_guest": 0.22}, "lowest_empty_level": {"over_the_film's_valence_edge_eV": 2.37, "share_on_the_guest": 0.54}, "film's_strain_energy_eV": 5.92, "atoms_within_3.6_Å_of_the_guest_xyz": "H -1.54 -0.09 -0.97; H 1.46 -0.81 0.88; H -0.46 -1.04 -1.61; H 1.19 -1.67 -0.83; H -0.67 0.89 -2.12; H 0.89 1.62 -1.53; Si -1.10 1.96 0.88; C 0.45 -1.72 -1.64; C -0.13 0.56 2.49; H 1.72 2.05 -0.22; C 0.08 1.68 -2.27; Si 1.08 -0.95 2.45; N -2.17 -1.05 1.57; H -0.41 2.63 -2.10; C 0.19 -2.64 2.16; Si -1.74 -0.22 3.05; Si -1.62 -2.72 1.54; Si -3.44 -0.16 0.76; C -2.98 1.72 0.82"}, "hops": [{"top_eV": 3.02, "neighbours_at_the_top_Å": "H 1.84, N 2.01, H 2.12, H 2.13, H 2.25, N 2.27, N 2.50", "next_site_eV": 1.57, "neighbours_there_Å": "H 1.80, N 1.98, H 2.11, N 2.26, N 2.58", "guest_moves_Å": 3.5, "film's_largest_move_Å": 2.3, "lesser_sites_passed": 5}, {"top_eV": 3.89, "neighbours_at_the_top_Å": "H 2.01, H 2.08, H 2.13, H 2.26, N 2.43, Si 2.68", "next_site_eV": 2.75, "neighbours_there_Å": "H 1.81, H 2.00, H 2.09, H 2.09, N 2.44, H 2.46, Si 2.82", "guest_moves_Å": 2.2, "film's_largest_move_Å": 2.3, "lesser_sites_passed": 2}, {"top_eV": 4.41, "neighbours_at_the_top_Å": "H 1.82, H 1.89, H 1.97, H 2.22, H 2.40, Si 2.41, C 2.56, N 2.88", "next_site_eV": 1.92, "neighbours_there_Å": "H 1.85, N 2.19, C 2.26, H 2.42, N 2.47, N 2.63", "guest_moves_Å": 3.8, "film's_largest_move_Å": 4.6, "lesser_sites_passed": 6}, {"top_eV": 3.66, "top_is": "the highest point of a pull or a band, as no saddle converged", "neighbours_at_the_top_Å": "H 1.81, H 1.92, C 2.17, N 2.23", "next_site_eV": 1.92, "neighbours_there_Å": "H 1.85, N 2.18, C 2.26, H 2.42, N 2.47, N 2.64", "guest_moves_Å": 0.0, "film's_largest_move_Å": 4.7, "lesser_sites_passed": 2}, {"top_eV": 4.08, "neighbours_at_the_top_Å": "H 1.80, H 2.18, N 2.25, N 2.30", "next_site_eV": 2.73, "neighbours_there_Å": "H 2.20, C 2.24, H 2.26, N 2.27, H 2.42, N 2.50, Si 2.62", "guest_moves_Å": 1.6, "film's_largest_move_Å": 2.8}, {"top_eV": 3.68, "neighbours_at_the_top_Å": "N 2.18, H 2.26, N 2.26, H 2.32, H 2.32, Si 2.74", "next_site_eV": 3.4, "neighbours_there_Å": "H 1.82, H 2.16, N 2.31, H 2.35, Si 2.69", "guest_moves_Å": 4.1, "film's_largest_move_Å": 2.5, "lesser_sites_passed": 1}], "film's_bonds_changed_at_the_end": {"broken": {"Si–N": 1, "Si–H": 2}, "made": {"Si–N": 2, "N–H": 1}}, "lasting_change_in_the_film_eV": -2.38}}, "cell 4": {"search": "9 paths that a learned potential proposed, 160 pulls (26 of them drawing together atoms of the film that had lost a bond) and 13 bands met 150 sites and 42 converged saddles, in 12,684 force calls, of which the last 7,420 gained little or nothing.", "barrier_eV": {"r²SCAN": 3.89, "r²SCAN+rVV10": 3.85, "PBEsol": 3.55, "HSE06": 3.93, "DD-PBE0": 3.99}, "r²SCAN": {"lowest_site": {"film's_bonds_changed": {"broken": {"N–H": 1}, "made": {"Si–H": 1}}, "neighbours_Å": "H 1.91, N 2.02, H 2.10, H 2.21, N 2.28, N 2.30, H 2.36", "guest's_Bader_charge_e": 1.86, "cell's_moment_μB": 0, "lowest_empty_level": {"over_the_film's_valence_edge_eV": 1.9, "share_on_the_guest": 0.51}, "film's_strain_energy_eV": 5.25, "atoms_within_3.6_Å_of_the_guest_xyz": "H -0.42 0.18 -1.86; N 1.26 -1.56 -0.24; H 0.46 1.83 0.91; H -1.63 1.46 -0.29; N -1.99 -0.96 -0.56; N -0.82 -1.20 1.79; H 1.49 1.36 -1.22; H 2.54 -0.23 1.02; Si 1.85 -1.19 -1.80; C 2.05 -0.12 1.98; Si -2.81 0.53 0.04; C 2.13 0.68 -1.80; Si 1.11 1.44 2.26; Si -1.77 -2.24 0.63; Si -1.31 -1.14 -2.39; Si 0.87 -1.59 2.37; Si 1.01 -3.20 0.20; Si -1.65 -0.02 2.96; C 0.49 -1.97 -2.76; H 3.14 0.85 -1.43; N -0.73 -3.49 0.10"}, "highest_top": {"distance_from_the_lowest_site_Å": 2.0, "film's_bonds_changed_since_then": {"broken": {"Si–H": 1}, "made": {"N–H": 1}}, "neighbours_Å": "H 1.90, H 1.99, H 2.03, N 2.10, H 2.22, H 2.23, H 2.25, C 2.28", "guest's_Bader_charge_e": 1.32, "cell's_moment_μB": 0.0, "guest's_Hirshfeld_moment_μB": 0.05, "highest_filled_level": {"over_the_film's_valence_edge_eV": 1.59, "share_on_the_guest": 0.37}, "lowest_empty_level": {"over_the_film's_valence_edge_eV": 2.71, "share_on_the_guest": 0.34}, "film's_strain_energy_eV": 2.13, "atoms_within_3.6_Å_of_the_guest_xyz": "H -1.41 -1.27 -0.14; H 0.90 -1.09 1.41; H -1.31 1.16 1.04; N -0.37 -2.06 -0.21; H 0.93 0.55 -1.94; H -0.91 0.49 -1.98; H 1.42 1.55 0.78; C 0.03 -0.01 -2.28; C 0.20 -0.80 2.22; Si -0.76 0.80 2.43; Si -0.02 -1.88 -1.90; H -0.86 2.88 -1.34; H 0.05 0.06 -3.37; H 2.97 -0.20 1.62; Si 1.85 1.82 2.23; Si -1.08 -2.23 2.53"}, "hops": [{"top_eV": 3.89, "neighbours_at_the_top_Å": "H 1.90, H 1.99, H 2.03, N 2.10, H 2.22, H 2.23, H 2.25, C 2.28", "next_site_eV": 2.87, "neighbours_there_Å": "H 1.82, H 2.00, H 2.25, H 2.33, C 2.39, H 2.41, N 2.43, Si 2.80", "guest_moves_Å": 2.6, "film's_largest_move_Å": 2.6, "lesser_sites_passed": 2}, {"top_eV": 3.39, "neighbours_at_the_top_Å": "H 1.79, H 2.06, H 2.12, H 2.45, Si 2.58", "next_site_eV": 3.02, "neighbours_there_Å": "H 1.77, H 2.24, N 2.27, H 2.42, Si 2.52, H 2.54", "guest_moves_Å": 1.8, "film's_largest_move_Å": 2.8}, {"top_eV": 3.35, "neighbours_at_the_top_Å": "H 1.85, H 1.88, H 2.29, N 2.34, H 2.38, H 2.48", "next_site_eV": 1.07, "neighbours_there_Å": "H 1.82, H 2.20, N 2.32, C 2.36, C 2.53", "guest_moves_Å": 2.6, "film's_largest_move_Å": 1.7, "lesser_sites_passed": 1}, {"top_eV": 2.91, "neighbours_at_the_top_Å": "H 1.85, C 2.14, N 2.33, C 2.39, H 2.44, Si 2.97", "next_site_eV": 0.34, "neighbours_there_Å": "C 2.16, C 2.31, N 2.34, C 2.39, Si 2.60", "guest_moves_Å": 1.2, "film's_largest_move_Å": 1.9, "lesser_sites_passed": 2}, {"top_eV": 1.39, "neighbours_at_the_top_Å": "C 2.24, H 2.25, C 2.29, Si 2.52", "next_site_eV": 0.74, "neighbours_there_Å": "C 2.24, N 2.25, C 2.28, H 2.35, Si 2.46, Si 2.59, C 2.70", "guest_moves_Å": 2.2, "film's_largest_move_Å": 1.9, "lesser_sites_passed": 2}, {"top_eV": 3.3, "neighbours_at_the_top_Å": "N 2.08, C 2.10, H 2.19, H 2.35", "next_site_eV": 1.72, "neighbours_there_Å": "C 2.11, N 2.16, N 2.19, H 2.35, N 2.58", "guest_moves_Å": 2.9, "film's_largest_move_Å": 2.8}], "film's_bonds_changed_at_the_end": {"broken": {"Si–H": 1, "Si–C": 1}, "made": {"N–H": 1}}, "lasting_change_in_the_film_eV": -2.62}}}, "doubts": ["Some of these results are doubtful; see the notes after them."], "notes_on_the_results": {"doubts": ["At the highest top in cell 2, the state in r²SCAN, r²SCAN+rVV10, PBEsol, HSE06 and DD-PBE0 has a moment of about 2 μB, but the structure was found with 0.", "In cell 2 the single points put the barrier far from the search's own, so an electronic state probably differs."]}, "run_times": ["further relaxations at one charge, in r²SCAN at the searches' cutoff, in our DFT code, 4 runs (141 atoms): 1,083 to 1,512 s each on 8 vCPUs (AMD EPYC).", "a stretch of the search for hops, in r²SCAN at the searches' cutoff, in our DFT code, 15 runs (141 atoms): 477 to 8,600 s each on 16 vCPUs (AMD EPYC, Intel Xeon).", "searches for saddles and their ends with a learned potential, and not DFT, 8 runs (141 atoms): 708 to 1,015 s each on one shared H100.", "saddles from proposed paths, in r²SCAN at the searches' cutoff, in our DFT code, 4 runs (141 atoms): 7,415 to 10,655 s each on 8 vCPUs (AMD EPYC, AMD EPYC 9755, Intel Xeon).", "bands that could complete a lower chain, in r²SCAN at the searches' cutoff, in our DFT code, 3 runs (141 atoms): 61 to 90 s each on one H100.", "a stretch of the search for hops, in r²SCAN at the searches' cutoff, in our DFT code (141 atoms): 771 s on one H100.", "single points in r²SCAN, with the search for lower states, in our DFT code, 16 runs (140 to 141 atoms): 42 to 2,096 s each on 8 vCPUs (AMD EPYC, AMD EPYC 9755, Intel Xeon).", "single points in r²SCAN, then r²SCAN+rVV10, then PBEsol, with the search for lower states, in our DFT code, 8 runs (141 atoms): 101 to 775 s each on 8 vCPUs (AMD EPYC, Intel Xeon).", "single points in HSE06, then DD-PBE0, with the search for lower states, in our DFT code, 6 runs (141 atoms): 30 to 41 s each on one H100.", "relaxations of the film with the guest taken out, in r²SCAN at the searches' cutoff, in our DFT code, 4 runs (140 atoms): 251 to 635 s each on 4 vCPUs (AMD EPYC, Intel Xeon).", "a stretch of the search for hops, in r²SCAN at the searches' cutoff, in our DFT code (141 atoms): 4,233 s on 8 vCPUs (AMD EPYC).", "single points in HSE06, then DD-PBE0, with the search for lower states, in our DFT code, 2 runs (141 atoms): 771 to 2,619 s each on 16 vCPUs (Intel Xeon)."]}